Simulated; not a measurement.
{"formula": "CsPbI2Br", "space_group": "Pnma", "property": "relaxed structure and ground state", "method": {"name": "PBE+D3", "program": "dft", "in_general": "The crystal is relaxed with density functional theory in a plane-wave PAW code, using PBE+D3, with spin. That is PBE, a GGA functional, with the D3(BJ) correction for dispersion forces. DFT starts from a learned potential's guess (PET-MAD or PET-OMat) where that lies near the starting structure, and from the starting structure too where the guess goes far. A few collinear magnetic orders are tried wherever a moment survives, and the relaxation keeps the starting symmetry unless such an order lowers it. All this is at 0 K, for perfectly ordered crystals, without zero-point energy, spin–orbit coupling or a Hubbard U.", "caveats": ["Spin–orbit coupling, which is left out, may narrow this gap. In our tests on 186 insulators with lead, pooled over methods from PBE and r²SCAN to hybrids and G₀W₀, it took 0.3 eV off the gap in the median, and up to 1.4.", "The real perovskite has I and Br mixed. This is an ordered model of it."]}, "structure": {"cell": {"a": 8.971, "b": 11.632, "c": 8.597}, "sites": [["Cs", "4c", 0.0765, 0.25, 0.5056], ["Pb", "4a", 0, 0, 0], ["I", "8d", 0.2032, 0.549, 0.6989], ["Br", "4c", 0.4782, 0.25, 0.5881]], "relaxed_in": "PBE+D3", "starting_structure": "a guess, made by putting Br on a third of the I sites of the black orthorhombic CsPbI3 from the Crystallography Open Database", "before_relaxation": {"space_group": "Pnma", "cell": {"a": 8.708, "b": 12.264, "c": 8.427}, "sites": [["Cs", "4c", 0.0616, 0.25, 0.4799], ["Pb", "4a", 0, 0, 0], ["I", "8d", 0.1987, 0.5327, 0.6955], ["Br", "4c", 0.497, 0.25, 0.5646]]}}, "values": {"volume_Å3_per_atom": 44.86, "density_g_per_cm3": 4.99, "formation_energy_eV_per_atom": -1.119, "band_gap_eV": 1.85, "least_direct_gap_eV": 1.85, "magnetic_order": "none"}, "notes_on_the_results": {"notes": ["Relaxed CsPbI₂Br: space group Pnma, 20 atoms in the primitive cell, 44.86 Å³ per atom, 4.99 g/cm³", "Neighbours: Cs has 2 Br at 3.60 and 3.67 Å and 6 I (2 at 3.85, 2 at 4.02 and 2 at 4.04 Å). Pb has 2 Br at 3.01 Å and 4 I at 3.22 Å [PbBr₂I₄ octahedron]. I has 2 Pb at 3.22 Å (150° apart) and 3 Cs (1 at 3.85, 1 at 4.02 and 1 at 4.04 Å). Br has 2 Pb at 3.01 Å (150° apart) and 2 Cs at 3.60 and 3.67 Å.", "DFT ends in this structure both from the starting structure and from a learned potential's guess.", "Formation energy: −1.119 eV per atom, from bcc Cs (space group Im-3m), fcc Pb (space group Fm-3m), solid I₂ (space group Cmce) and solid Br₂ (space group Cmce).", "Magnetism: no moments survive from a start with parallel spins.", "Band gap (PBE+D3): 1.85 eV, direct, at Γ. Spin–orbit coupling, which is left out, may narrow this gap. In our tests on 186 insulators with lead, pooled over methods from PBE and r²SCAN to hybrids and G₀W₀, it took 0.3 eV off the gap in the median, and up to 1.4."]}, "run_times": {"this_calculation": ["The learned potential PET-MAD, first guess at the structure, which DFT may not use (20 atoms): 11 s on 4 vCPUs (AMD EPYC).", "PBE+D3 single point, 2 runs (20 atoms, 18 k-points, spin-polarised): 29 to 32 s each on 4 vCPUs (AMD EPYC).", "PBE+D3 relaxation, 2 runs (20 atoms): 13 s (18 k-points, 6 steps) and 29 s (54 k-points, 3 steps) on 16 vCPUs.", "PBE+D3 relaxation (20 atoms, 8 k-points, 5 steps): 22 s on 4 vCPUs (AMD EPYC).", "PBE+D3 single point with band energies (20 atoms, 18 k-points, bands at 47 k-points): 14 s on 16 vCPUs (AMD EPYC).", "PBE+D3 single point with band energies (20 atoms, 18 k-points, bands at 4 k-points): 17 s on 4 vCPUs (AMD EPYC).", "s-dftd3, D3 dispersion energies at several volumes (20 atoms): 1 s on 4 vCPUs (AMD EPYC).", "Together these used 22 vCPU-minutes."]}}